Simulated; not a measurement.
{"formula": "SrCaPd2In4", "space_group": "Amm2", "property": "optical response and colour of a metal", "method": {"name": "r²SCAN", "program": "dft", "known_error": "In our tests on 21 metals, its reflectance near 633 nm missed the measured one by 4 percentage points in the median, but by 19 to 28 in copper, TiN and AuAl₂, and in an earlier test by 38 in VN."}, "notes": ["The spectrum is that of independent particles, without local fields or spin–orbit coupling. The free electrons' damping isn't calculated, but taken as 0.1 eV. The transitions between bands are smeared by 0.1 eV, and their lifetimes, which would smooth peaks and dips, are left out.", "A reflectance is a flat surface's at normal incidence, and the colour is that of its mirror reflection in daylight. They and ε are means over polarisations. The film is free-standing and has that mean ε, and the sunlight is AM1.5G. The sphere is far smaller than the wavelength, and a value for a range is a mean over photon energy. The dip is the lowest clear local minimum from 390 to 750 nm, and its place is only rough.", "The lowest plasmon is taken as the first energy at which ε₁ rises through zero with an ε₂ under 2, or under 5 if that zero is sharp. The strongest peak of energy loss can lie far higher. Over 8 eV ε₁ often grazes zero, so the plasmon can be many eV wide, and another zero could have counted. Its energy hasn't been tested against measurement."], "values": {"unscreened_plasma_energy_of_free_electrons_eV": 4.4, "least_unscreened_plasma_energy_over_polarisations_eV": 3.85, "polarisation_of_plasmon_and_onset": "along a", "lowest_plasmon_eV": 11.13, "interband_onset_eV": null, "reflectance_percent": {"450 nm": 53, "550 nm": 52, "633 nm": 53, "650 nm": 54}, "permittivity_at_633_nm": {"ε1": -2.2, "ε2": 15}, "dip_in_reflectance": {"wavelength_nm": 580, "reflectance_percent": 49}, "interband_ε2": {"0.5 eV": 39, "0.75 eV": 33, "1 eV": 29, "1.25 eV": 28, "1.5 eV": 19, "2 eV": 15, "3 eV": 12, "5 eV": 4.1}, "plasmonic_quality_−ε1/ε2_at_633_nm": 0.14, "colour_CIELAB": {"L*": 77, "a*": -1, "b*": -1, "C*": 2}, "sunlight_absorbed_by_an_opaque_piece_percent": 40, "daylight_through_a_10_nm_film_percent": 27, "width_of_hyperbolic_range_eV": 0.0, "absorption_of_a_small_sphere_in_water_um2_per_um3": {"400 to 700 nm": 18, "700 to 1350 nm": 6.1}, "mean_interband_ε2_from_800_to_2500_nm": 29}, "structure": {"cell": {"a": 7.868, "b": 4.522, "c": 10.635}, "sites": [["Sr", "2a", 0, 0, 0], ["Ca", "2b", 0.5, 0, 0.1268], ["Pd", "2a", 0, 0, 0.2815], ["Pd", "2b", 0.5, 0, 0.8465], ["In", "4c", 0.2006, 0, 0.7111], ["In", "4c", 0.3078, 0, 0.4138]], "relaxed_in": "r²SCAN", "starting_structure": "a calculated one from the Open Quantum Materials Database"}, "ground_state": {"method": "r²SCAN", "program": "dft", "energy_above_hull_meV_per_atom": 4, "magnetic_order": "none"}, "notes_on_the_results": {"notes": ["The free electrons' plasma energy is 4.40 eV (4.9 along a, 4.4 along b and 3.8 along c). The plasmon is given for light polarised along a, where the crystal conducts best. That polarisation's ε₁ first rises through zero at 2.62 eV, but with an ε₂ of 12 that is too damped to count as a plasmon. The lowest zero that is sharp, or has little loss, is the plasmon at 11.13 eV.", "For light polarised along a, the ε₂ of the transitions between bands is already over 1 at 0.3 eV, the lowest energy that is looked at, so no onset is given. A clear window, in which it stays under 1 just above the plasmon, is looked for only where the plasmon lies under 5 eV.", "At 633 nm, depending on the polarisation, it reflects 56% along a, 46% along b and 56% along c, a contrast of 10 points.", "The absorption of a small sphere of it in water has no strong, clear peak between 0.5 and 5 eV, but rises to 105 μm² per μm³ by 5 eV. The sphere's plasmon needs ε₁ near −3.5 and a small ε₂.", "From 2.62 eV to 3.08 eV, ε₁ is negative for one polarisation and positive for another, and that is the widest of several such stretches. But to count as hyperbolic it has to be larger in size than ε₂ in both, and no such range is 0.05 eV wide. Within that stretch it comes nearest at 3.00 eV, where ε is 0.72 + 14i along a, −3.6 + 11i along b and −8.1 + 11i along c."]}, "run_times": {"this_property": ["r²SCAN single point with independent-particle optics (8 atoms, 320 k-points, 80-point k-mesh for the optics, 129 bands, k·p interpolation between the k-points): 1.8 min on 4 vCPUs (AMD EPYC)."]}}